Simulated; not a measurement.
{"formula": "Nd3SnN", "space_group": "Pm-3m", "property": "phonon-limited electrical resistivity", "method": {"name": "An attempt at harmonic phonons and their coupling to the electrons by linear response in r²SCAN, without spin–orbit coupling", "program": "our DFT code", "known_error": "In our tests, several metals that have been made had an imaginary phonon in PBEsol, and of the 48 that didn't, three had one in r²SCAN."}, "notes": ["The second relaxation and the linear response have no dispersion forces.", "The remaining notes are on the crystal's structure and ground state.", "Nd is calculated as trivalent, with its 4f electrons held in the core, so their moment and levels are left out. Its PAW file is pslibrary's, regenerated with an added f projector that was set by agreement with VASP.", "The ground state's values with spin–orbit coupling are our DFT code's without it, plus the changes that VASP finds in r²SCAN, since our DFT code can't add it with our PAW files that hold 4f electrons in the core."], "values": {"resistivity_300K_microohm_cm": null}, "structure": {"cell": {"a": 4.982}, "sites": [["Nd", "3c", 0, 0.5, 0.5], ["Sn", "1a", 0, 0, 0], ["N", "1b", 0.5, 0.5, 0.5]], "relaxed_in": "r²SCAN+rVV10", "starting_structure": "a calculated one from the Materials Project"}, "ground_state": {"method": "r²SCAN+rVV10", "program": "our DFT code", "energy_above_hull_meV_per_atom": 0, "magnetic_order_without_4f_moments": "none"}, "notes_on_the_results": {"notes": ["No value is given. In r²SCAN it has an imaginary harmonic phonon, of 3.8i meV at q = (0.5, 0.5, 0) in the reciprocal axes of the cell that is given. The crystal may distort, or be held by its atoms' own motion, or the functional may be wrong. A mode this small can also come from too few k-points. In that phonon, Nd has 100% of the atoms' mean square displacement. Of the mean square motion between Nd and its nearest neighbours (N), nearly all is across the bonds. There were 2 runs, in which the phonons' mesh, the k-points and the Fermi surface's mesh stood for supercells of the following widths. At 15, 30 and 80 Å, some phonons came out imaginary between the calculated wavevectors. At 17, 35 and 104 Å, a calculated phonon was imaginary, at 3.8i meV. For the linear response, the crystal was first relaxed again in r²SCAN, where its volume is 1.2% larger."]}, "run_times": {"this_property": ["Our DFT code, r²SCAN single point, 2 runs (5 atoms): 7 s (5×5×5 k-mesh) and 11 s (686 k-points) on 4 vCPUs (Intel Xeon).", "Our DFT code, r²SCAN relaxation (5 atoms, 500 k-points, 4 steps): 28 s on 4 vCPUs (Intel Xeon).", "Our DFT code, r²SCAN DFPT electron–phonon coupling with its ground state, Boltzmann resistivity and Eliashberg equations, completed despite an imaginary phonon (5 atoms, 6×6×6 k-mesh, 3×3×3 q-mesh, 16×16×16 fine k- and q-mesh): 7.1 min on 16 vCPUs (Intel Xeon).", "Our DFT code, r²SCAN DFPT electron–phonon coupling with its ground state, Boltzmann resistivity and Eliashberg equations, stopped early after an imaginary phonon (5 atoms, 256 k-points, 32-point q-mesh): 2.5 min on 16 vCPUs (Intel Xeon).", "Together these used 2.6 vCPU-hours."]}}